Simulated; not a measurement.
{"formula": "NaCdGaF6", "space_group": "P-31c", "property": "orbital make-up of the electronic states", "method": {"name": "r²SCAN, with Löwdin's projections of the states", "program": "our DFT code", "known_error": "In our tests on 61 crystals, our DFT code and VASP agreed within 0.05 eV on a centre and 1 point on a share nine times in ten, but another choice of orbitals often changes a share by 10 to 60% of itself, and typically moves a centre by 0.1 eV, or by 0.3 for an early metal's d and 0.7 for a metal's p."}, "notes": ["Our DFT code projects the states on free atoms' orbitals, made orthogonal by Löwdin's method, and our own script averages over energy, so counts and shares are approximate.", "A shell's centre is the mean energy of the middle 80% of its filled states, over all its element's atoms, and its marks are the means around their 10% and 90% points. Its count includes its share of the bonds, so a formally empty shell has one too.", "What a shell has below the lowest energy that is counted, as in the 2s bands of N, O and F, is left out, so its count can be short.", "In our tests against measurement (in arXiv:1505.05245 and arXiv:2007.11150), r²SCAN put the d states of Zn and Cd 1.6 to 3.2 eV too high.", "Energies are from the valence-band top, and states are counted down to −12 eV, or −17 for Cd 4d and Ga 4s. A shell may have gaps between its marks, so its centre is a mean and needn't be a level. Weight in a distant band can pull a mark far out, and the centre too.", "The shares of the highest filled and the lowest empty state are means over any states that are degenerate with them. Those within 0.3 eV can differ, since a flatter band nearby can outweigh that state.", "The remaining notes are on the crystal's structure and ground state.", "The gap of a halide in r²SCAN is typically 25 to 35% too narrow, by our tests."], "caution": "Some of these results are doubtful; see the notes after them.", "values": {"filled_shells": {"Cd 4d": {"electrons_per_atom": 10.0, "centre_eV": -4.3, "lower_mark_eV": -5.0, "upper_mark_eV": -1.9}, "Ga 4s": {"electrons_per_atom": 0.4, "centre_eV": -4.85, "lower_mark_eV": -5.5, "upper_mark_eV": -3.3}, "Ga 4p": {"electrons_per_atom": 0.5, "centre_eV": -2.65, "lower_mark_eV": -4.2, "upper_mark_eV": -1.5}, "F 2p": {"electrons_per_atom": 5.7, "centre_eV": -1.38, "lower_mark_eV": -3.8, "upper_mark_eV": -0.3}}, "shares_within_0.3_eV_of_the_valence_band_top_percent": {"F 2p": 90, "Cd 4d": 9, "the rest": 1}, "shares_within_0.3_eV_of_the_conduction_band_bottom_percent": {"Ga 4s": 14, "F 2p": 5, "Ga 4p": 1, "the rest": 80}, "shares_of_the_highest_filled_state_percent": {"F 2p": 81, "Cd 4d": 17, "the rest": 2}, "shares_of_the_lowest_empty_state_percent": {"Ga 4s": 14, "F 2p": 4, "the rest": 83}}, "structure": {"cell": {"a": 5.397, "c": 9.189}, "sites": [["Na", "2c", "1/3", "2/3", 0.25], ["Cd", "2b", 0, 0, 0], ["Ga", "2d", "2/3", "1/3", 0.25], ["F", "12i", 0.0481, 0.3712, 0.6336]], "relaxed_in": "r²SCAN", "starting_structure": "a calculated one from the Alexandria database"}, "ground_state": {"method": "r²SCAN", "program": "our DFT code", "energy_above_hull_meV_per_atom": 12, "magnetic_order": "none"}, "notes_on_the_results": {"notes": ["The rest of the states lies in shells that aren't named, such as most elements' outer s, or in no orbital, as between the atoms. At the conduction-band bottom it is so large that the named shells are a poor description. Most metals' empty p shells aren't projected on, so their neighbours' counts and shares take in part of that weight."]}, "run_times": {"this_property": ["Our DFT code, r²SCAN single point with density of states (18 atoms, 108 k-points, 864-point k-mesh for the density of states): 14 s on 16 vCPUs (AMD EPYC)."]}}